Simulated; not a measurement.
{"formula": "CuAlGeTe4", "space_group": "I-4", "property": "refractive index and optical absorption", "method": {"name": "r²SCAN+rVV10 by independent particles, moved to HSE06's gap, without excitons, local fields, phonons or spin–orbit coupling", "program": "dft", "known_error": "In our tests on 54 crystals with direct gaps over 1.2 eV, it missed the refractive index measured below the gap by 3% on average, while Abbe numbers were about a quarter too high, and absorption near the edge was often only half the measured."}, "notes": ["If p, d or f levels of Te form a band edge, spin–orbit coupling mixes them, which can shrink the spread between polarisations.", "The onsets share the error of HSE06's gap. In our tests on 80 compounds of Cu or Ag, HSE06 missed the measured gap by 0.35 eV on average, and was usually too narrow.", "The remaining notes are on the crystal's structure and ground state.", "r²SCAN+rVV10 puts Cu's and Ag's filled d levels too high, so such a compound's gap is typically 0.6 to 1.1 eV too narrow, and can close.", "With spin–orbit coupling a gap in r²SCAN+rVV10 is usually too narrow, so it needn't be nearer the real one than the gap without."], "caution": "Some of these results are doubtful; see the notes after them.", "structure": {"cell": {"a": 5.917, "c": 11.634}, "sites": [["Cu", "2a", 0, 0, 0], ["Al", "2c", 0, 0.5, 0.25], ["Ge", "2b", 0, 0, 0.5], ["Te", "8g", 0.2287, 0.2659, 0.8679]], "relaxed_in": "r²SCAN+rVV10", "starting_structure": "a calculated one, made by putting other elements into a structure from the Materials Project or the Crystallography Open Database and relaxing it with the learned potential PET-OMat"}, "values": {"refractive_index_at_long_wavelengths": 3.3, "electronic_permittivity": 10.9, "refractive_index_at_589_nm": 3.47, "refractive_index_at_589_nm_by_polarisation": {"across c": 3.55, "along c": 3.31}, "birefringence_at_long_wavelengths": 0.043, "birefringence_at_589_nm": 0.236, "abbe_number": null, "onset_of_direct_absorption_at_1_per_μm_eV": 1.38, "onset_above_band_gap_eV": 0.6, "onset_of_direct_absorption_at_10_per_μm_eV": 1.69, "direct_absorption_at_589_nm_per_μm": 34, "efficiency_of_an_ideal_solar_cell_0.5_μm_thick_by_direct_absorption_percent": 14.7}, "ground_state": {"method": "r²SCAN+rVV10", "program": "dft", "energy_above_hull_meV_per_atom": 0, "magnetic_order": "none"}, "notes_on_the_results": {"notes": ["Every transition is moved up by 0.49 eV, which makes the least direct gap 1.33 eV, as in HSE06. The band gap in HSE06 is 0.78 eV, and without phonons nothing is absorbed between the two.", "The transition across r²SCAN+rVV10's least direct gap, at Γ, is allowed: its Kane energy 2|p|²/m is 3.24 eV, as a mean over polarisations (4.9 across c and 0.00 along c). That is summed over the 2 transitions within about 0.03 eV of the lowest.", "Some polarisation reaches 1 per μm at 1.36 eV, and at 1.55 eV all of them do, a spread of 0.19 eV. By axis, it is first reached at 1.36 eV across c and 1.55 eV along c.", "Up to 8 eV, the mean ε₂, smoothed, has peaks of 11 at 2.0 eV and 12 at 4.7 eV.", "Light of 589 nm lies above the direct gap, so the index there is the real part of a complex one, which we haven't tested and which can change fast with the wavelength. The mean index doesn't rise from 656 nm to 486, where it is 4.01 and 3.24, so it has no Abbe number.", "Sunlight (AM1.5G) offers 55.7 mA/cm² above the band gap of 0.78 eV, of which a film 500 nm thick on a mirror, with no reflection at its front, absorbs 33.0 by direct transitions. With only the radiative loss of a perfect absorber with that gap, a film's efficiency would be 14.7%. With so indirect a gap a real film also absorbs with a phonon's help, as silicon does, and could be far more efficient.", "Spin–orbit coupling, which is left out, narrows the least direct gap by 0.28 eV, and may move the onsets by as much. A solar cell's efficiency could be far from this one."]}, "run_times": {"this_property": ["HSE06 single point with band energies (7 atoms, 75 k-points, bands at 3 k-points): 20 s on 16 vCPUs (AMD EPYC).", "HSE06 single point (7 atoms, 75 k-points): 31 s on 16 vCPUs (AMD EPYC).", "r²SCAN+rVV10 single point with independent-particle optics, 2 runs (7 atoms, 144 k-points): 38 s (1 k-point for the optics, 12 empty bands) and 4.8 min (37 empty bands) on 4 vCPUs (AMD EPYC).", "Together these used 35 vCPU-minutes."]}}